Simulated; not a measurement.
{"formula": "CrRh4Al3", "space_group": "Pmmm", "property": "orbital make-up of the electronic states", "method": {"name": "r²SCAN, with Löwdin's projections of the states", "program": "our DFT code", "known_error": "In our tests on 61 crystals, our DFT code and VASP agreed within 0.05 eV on a centre and 1 point on a share nine times in ten, but another choice of orbitals often changes a share by 10 to 60% of itself, and typically moves a centre by 0.1 eV, or by 0.3 for an early metal's d and 0.7 for a metal's p."}, "notes": ["Our DFT code projects the states on free atoms' orbitals, made orthogonal by Löwdin's method, and our own script averages over energy, so counts and shares are approximate.", "A shell's centre is the mean energy of the middle 80% of its filled states, over all its element's atoms, and its marks are the means around their 10% and 90% points. Its count includes its share of the bonds, so a formally empty shell has one too.", "Energies are from the Fermi level, and states are counted down to −12 eV, or −17 for Cr 3d and Al 3p. A shell may have gaps between its marks, so its centre is a mean and needn't be a level. Weight in a distant band can pull a mark far out, and the centre too.", "Densities of states are of both spins, and are converged to about 5%, except beside narrow peaks and in dips. Those at the Fermi level are averaged over about 0.1 eV, so beside a steep edge they take in its tail.", "The rest of the states lies in shells that aren't named, such as most elements' outer s, or in no orbital, as between the atoms. Most metals' empty p shells aren't projected on, so their neighbours' counts and shares take in part of that weight.", "The remaining notes are on the crystal's structure and ground state.", "r²SCAN puts the magnetic metals Cr, Fe and Co too low in energy beside many of their compounds, so one that has been made can seem unstable, most of all where that element is among its competing phases.", "r²SCAN can give a metal moments that are too large, or that the real one lacks, and can choose the wrong order."], "structure": {"cell": {"a": 2.987, "b": 4.234, "c": 8.468}, "sites": [["Cr", "1a", 0, 0, 0], ["Rh", "1f", 0.5, 0.5, 0], ["Rh", "1h", 0.5, 0.5, 0.5], ["Rh", "2s", 0.5, 0, 0.2555], ["Al", "1c", 0, 0, 0.5], ["Al", "2r", 0, 0.5, 0.2478]], "relaxed_in": "r²SCAN", "starting_structure": "a calculated one from the Alexandria database"}, "values": {"filled_shells": {"Cr 3d": {"electrons_per_atom": 4.8, "centre_eV": -2.17, "lower_mark_eV": -4.8, "upper_mark_eV": -0.5}, "Rh 4d": {"electrons_per_atom": 8.5, "centre_eV": -3.24, "lower_mark_eV": -5.4, "upper_mark_eV": -1.5}, "Al 3p": {"electrons_per_atom": 2.1, "centre_eV": -4.42, "lower_mark_eV": -7.6, "upper_mark_eV": -1.6}}, "states_at_the_fermi_level_per_eV_per_atom": 0.49, "mean_states_per_eV_per_atom_in_ranges_from_the_fermi_level": {"−1.5 to 0 eV": 0.51, "−0.3 to 0 eV": 0.45, "0 to 0.3 eV": 0.39, "0 to 1.5 eV": 0.45}, "shares_at_the_fermi_level_percent": {"Rh 4d": 54, "Cr 3d": 36, "Al 3p": 7, "the rest": 4}, "states_at_the_fermi_level_per_eV_per_atom_of_its_element": {"Cr 3d": 1.4, "Rh 4d": 0.53, "Al 3p": 0.085}}, "ground_state": {"method": "r²SCAN", "program": "our DFT code", "energy_above_hull_meV_per_atom": 4, "magnetic_order": "antiferromagnetic"}, "notes_on_the_results": {"notes": ["Within 1.5 eV of the Fermi level the density of states, per eV and atom and averaged over about 0.1 eV, is highest (0.91) at −0.75 eV. Within 1.5 eV of the Fermi level it is lowest (0.14) at −0.40 eV."]}, "run_times": {"this_property": ["Our DFT code, r²SCAN single point with density of states (16 atoms, 245 k-points, 1,568-point k-mesh for the density of states, spin-polarised): 45 s on 16 vCPUs (AMD EPYC)."]}}